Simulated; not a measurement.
{"formula": "LiTlO2", "space_group": "I4_1/amd", "property": "lattice thermal conductivity", "of": {"temperature_K": 600}, "method": {"name": "the phonons' Boltzmann equation by relaxation times, with three-phonon and isotope scattering, and wave-like tunnelling between branches, on forces from r²SCAN", "program": "The DFT code and phono3py 4.13, with our own scripts for the force constants", "known_error": "In our tests near 300 K, some in PBEsol, crystals that were too anharmonic for this method or had imaginary modes came out at 0.3 to 4 times the measured value."}, "notes": ["The crystal is taken as perfectly ordered, and any mixing of its elements on one kind of site, as in a solid solution, would usually lower the conductivity, and greatly if their masses differ widely.", "Wavevectors q are in the reciprocal axes of the conventional cell.", "The vibrations are calculated without spin–orbit coupling, which can shift them with such heavy atoms.", "The remaining notes are on the crystal's structure and ground state.", "A real form can lie above another if it is made at high pressure or temperature. DFT can also misrank two forms, as r²SCAN puts rutile above anatase, and hcp Co above bcc."], "caution": "Some of these results are doubtful; see the notes after them.", "structure": {"origin_choice": 2, "cell": {"a": 4.566, "c": 9.166}, "sites": [["Li", "4a", 0, 0.75, 0.125], ["Tl", "4b", 0, 0.25, 0.375], ["O", "8e", 0, 0.25, 0.1301]], "relaxed_in": "r²SCAN", "starting_structure": "a calculated one from the Materials Project"}, "values": {"conductivity_W_per_m_K": null}, "ground_state": {"method": "r²SCAN", "program": "dft", "energy_above_hull_meV_per_atom": 41, "magnetic_order": "none"}, "notes_on_the_results": {"notes": ["The conductivity isn't settled, since the fitted force constants give imaginary phonons, among them one of 4i cm⁻¹ at the zone-boundary point q = (0, 0, 1) (in the Brillouin zone of I4_1/amd), moving the atoms mostly perpendicular to c, with 46% of its kinetic energy on O, 33% on Tl and 22% on Li, which may be the fit's error or a real instability.", "With the imaginary modes simply left out, phono3py gives 1.1 W/(m K) at 600 K, as a mean over directions, with principal values from 0.95 to 1.2. That is by relaxation times and tunnelling, and without four-phonon scattering. It may be far off, and counts as no value. In our test in DFT, five real crystals with modes of up to 110i cm⁻¹ came out at 0.3 to 1.9 times their measured conductivities.", "In its harmonic spectrum, by frozen waves, a mode at Γ or on the zone's boundary is too soft, beside the calculation's noise, to be sure of its frequency or that it's real.", "The remaining notes are on the crystal's structure and ground state.", "The crystal lies 41 meV per atom above another structure of this formula, one from our own calculations in space group P4/nmm.", "At its size, the gap in r²SCAN is typically 20 to 40% too narrow, by our tests, and can be under half the real one."]}, "run_times": {"this_property": ["Drawing of randomly displaced supercells: 2 s on 4 vCPUs (AMD EPYC).", "r²SCAN single point, 76 runs: from 7 s (24 atoms, 18 k-points) to 21 s (40 atoms, 12 k-points) on 4 vCPUs, summing to 16 min.", "r²SCAN single point, 18 runs: from 6 s (24 atoms, 48 k-points) to 14 s (40 atoms, 36 k-points) on 16 vCPUs (AMD EPYC), summing to 2.5 min.", "r²SCAN DFPT permittivity and Born charges with their ground state (8 atoms, 147 k-points, further k-points of its own for the field's response): 29 s on 4 vCPUs (AMD EPYC).", "phono3py, harmonic phonons, after a fit of force constants to given forces (8 atoms, 1,210 q-points): 10 s on 16 vCPUs (AMD EPYC).", "phono3py, phonon Boltzmann transport by relaxation times with three-phonon scattering, after a fit of force constants to given forces (8 atoms, 1,210 q-points): 79 s on 16 vCPUs (AMD EPYC).", "Together these used 2.2 vCPU-hours."]}}